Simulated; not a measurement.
{"material": "KNbO₃/KSbO₃ on KNbO₃(001)", "family": "junctions of perovskite oxides", "design": {"substrate": "KNbO3", "face": "001", "first": "KNbO3", "second": "KSbO3"}, "method": "PAW at 520 eV. Each layer is relaxed in r²SCAN as a strained bulk crystal. Its band edges are those of a dielectric-dependent hybrid, which is PBE0 with its share of exact exchange set once to the inverse of the layer's electronic permittivity in r²SCAN. r²SCAN adds the shifts from a finer k-mesh and from spin–orbit coupling. The potentials at the atoms of an r²SCAN superlattice line up the two layers, whose middles are held while the interfaces relax, and the barriers are the mean of its two interfaces'.", "check_against_measurements": {"summary": "The barrier for holes was compared with five measured junctions (Schafranek et al., 2011; Treske et al., 2015; Baniecki et al., 2017; Kim et al., 2019; Hoffmann et al., 2026), which are too few for a verdict. Two of the five are photoemission values that their authors think 0.3 and 0.4 eV too small, and two more junctions were left out since laboratories disagree. Its mean error was 0.58 eV in a value, more than the measured values' mean size of 0.34 eV, and 0.43 eV in a change between two junctions, which beats predicting no change (0.73 eV) only through one of the five. Two barriers calculated as 1.1 eV were measured as 0.16 and 0.30 eV, and one calculated as −0.54 eV as 0.15 eV. HSE06, which hadn't been chosen beforehand, did better on the same five, with 0.37 eV in a value and 0.16 eV in a change. The barrier for electrons did worse than predicting no change, with a mean error of 1.2 eV on six junctions, whose values were derived from valence offsets and gaps, or from tunnelling fits that their authors call underestimates (Kim et al., 2017 and 2019; Cho et al., 2021). Alloys and the gaps are unchecked.", "properties": {"barrier for holes": {"bar": "missed, with too few cases, an error in a change of 0.43 eV, against a bar of 0.35 and 0.73 for predicting no change, and an error in a value of 0.58 eV, against a bar of 0.17", "least_change_taken_as_resolved": "0.75 eV"}}, "failed": {"barrier for electrons": "an error in a change of 0.83 eV, against a bar of 0.13 and 0.27 for predicting no change"}}, "no_result": "A layer has next to no gap in r²SCAN, so it has no permittivity to set the hybrid by.", "run_times": ["r²SCAN relaxation of a strained layer in the DFT code, 4 runs (20 atoms): 16 to 65 s each on 16 vCPUs (AMD EPYC, Intel Xeon).", "r²SCAN bands and permittivity of a strained layer in the DFT code (20 atoms): 78 s on 16 vCPUs (Intel Xeon).", "r²SCAN bands and permittivity of a strained layer in the DFT code, with no result: 12 s on 16 vCPUs (Intel Xeon).", "r²SCAN relaxation of the superlattice (120 atoms): 443 s on 16 vCPUs (Intel Xeon)."]}